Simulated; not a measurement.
{"material": "A free film of α (corundum, R-3c) Al2O3 with (0001) faces, 7 layers of cations thick, in a 2×2 cell, at its crystal's own lattice, bare, doped with 1 × (2 Ca for Al and 1 O vacancy) in the cell", "series": ["A free film of α (corundum, R-3c) Al2O3 with (0001) faces, 7 layers of cations thick, in a 2×2 cell, at its crystal's own lattice, bare, doped with 1 × (a dopant's neutral group) in the cell. What changes is the dopant."], "method": "Plane-wave PAW DFT in VASP 6.6.1, with static nuclei and a 600 eV cutoff, on a neutral periodic film of Al54Ca2O83 with 14 Å of vacuum and a dipole correction. It was cut from the crystal's r²SCAN+rVV10 structure (indexed on a cell of 4.750, 4.750 and 12.963 Å at 90.0°, 90.0° and 120.0°), with a face of 9.499 × 9.499 Å at 60.0°. Energies are on a 1×2 k-mesh that is shifted off Γ. Levels are on a 2×2 one with Γ, which can miss a band's edge, and so are HSE06's energies, as differences from r²SCAN+rVV10's. One-shot HSE06 is HSE06's energy and levels on r²SCAN+rVV10's orbitals, without self-consistency. There is no vibrational energy, substrate or electrode. The cell has 56 cation sites, 8 in each layer, so the dopants aren't dilute. At each depth the learned potential PET-MAD, with an electrostatic term of ours, searched their sites and surroundings, from the undoped film's r²SCAN+rVV10 structure. The dopants stay in the named layers of cations, or for an anion beside them, and anything that only balances their charge may lie about a layer further. The middle is only 3 layers under a face's, so it isn't the bulk. r²SCAN+rVV10 relaxed the lowest few, with every atom free and steps from PET-MAD, and the other functionals' values are single points on the lowest that keeps the phase, or failing that the lowest. Any in which an added atom has moved well over a layer from its depth is passed over. For the solution energy the undoped film takes up 2 cations of rock-salt CaO and gives off 2 cations of corundum. By our own mark, a doped film keeps its phase if the bonds of the half of its cations that lie furthest from the dopants are, as vectors, within 0.16 Å of the undoped film's on average.", "known_errors": ["r²SCAN+rVV10's segregation energies, against 4 estimated from annealed surfaces (Y in ZrO2 and Al2O3, Ca in MgO and Mg in Al2O3): 143% off on average (our mark is 50%), and 3 are too large in size; 4 of 4 have the right sign. This missed our marks. Their trends across dopants, and the solution energies, are unchecked.", "The crystals' ionisation energies in HSE06, one-shot or self-consistent, against 9 from photoemission on oxides and GaN: 7% off on average (our mark is 10%), and 3 are too large in size; the changes between them are 71% off (mark 50%), and 24 of 27 go the right way. This missed our marks.", "A search with twice the effort, from another seed, found a lower form, by over 0.05 eV a cell, in 3 of 35 of the dopants' depths that keep their phase. The largest gain was 1.05 eV a cell, or 70% of their mean solution energy.", "In PBEsol, Quantum ESPRESSO's energies for each area differ from VASP's by 1.1% on average, in 82 of our bare films.", "On average over the 27 of our bare Al2O3 films that had both, one-shot HSE06 differs from self-consistent HSE06 by 0.2% in the energy for each area, +0.06 eV (+0.8%) in the ionisation energy and -0.01 eV (-0.2%) in the gap.", "A dopant's own empty level may be further off. One-shot gaps are wider than self-consistent ones by 10% in TiO2, 32% in CeO2, and within 5% of them in our other compounds that had both.", "A doped film often has several nearly tied forms, and which is lowest can change the vacuum's step by 1 eV, or as much as its whole size."], "doubts": ["Some of these results are doubtful; see the notes after them."], "thickness_at_the_crystal's_density_nm": 1.51, "segregation_energy_eV_per_Ca": {"about": "The film's energy with the dopants there, over that with them in its middle.", "in the top layer": {"r²SCAN+rVV10": -1.815, "r²SCAN": -1.934, "PBEsol": -1.543, "LDA": -1.145, "one-shot HSE06": -1.939, "methods_agree_on_the_sign": "yes"}, "in the second layer": {"r²SCAN+rVV10": -0.296, "r²SCAN": -0.312, "PBEsol": -0.26, "LDA": -0.13, "one-shot HSE06": -0.252, "methods_agree_on_the_sign": "yes"}}, "about_the_edges": "Against the vacuum beside each face. The film's own edges are its last filled and first empty levels, wherever in the film they lie.", "the_undoped_film's_own_edges_eV": {"r²SCAN+rVV10": {"top": {"ionisation_energy": 6.64, "electron_affinity": 1.24}, "bottom": {"ionisation_energy": 6.65, "electron_affinity": 1.25}, "gap": 5.4}, "one-shot HSE06": {"top": {"ionisation_energy": 7.47, "electron_affinity": 1.19}, "bottom": {"ionisation_energy": 7.48, "electron_affinity": 1.2}, "gap": 6.28}}, "about_the_sites": "Coordinations are Hoppe's effective ones, with their weighted bond lengths, and charges are Bader's. A vacancy's place is the undoped film's O site that is left over when the others are paired with the doped film's anions. Those often move so that two or more sites share the vacancy, and another of them, a few Å away, could then as well have been given.", "with_the_dopants": {"in the top layer": {"search": "PET-MAD relaxed 902 starts, of which 0 left the phase, and r²SCAN+rVV10 relaxed 4. Of PET-MAD's starts, 1 came from the forms that like dopants or hosts take. The others ended +0.40, +0.40 and +0.40 eV from this one.", "r²SCAN+rVV10_change_in_the_bonds_far_from_them_A": 0.01, "that_change_in_each_layer_from_the_top_A": [1.22, 0.63, 0.1, 0.03, 0.01, 0.0, 0.0], "solution_energy_eV_per_Ca": {"r²SCAN+rVV10": 0.487, "r²SCAN": 0.324, "PBEsol": 0.583, "LDA": 0.978, "one-shot HSE06": 0.197, "methods_agree_on_the_sign": "yes"}, "change_from_the_undoped_film_in_the_top's_vacuum_over_the_bottom's_eV": {"r²SCAN+rVV10": 1.21, "r²SCAN": 1.22, "PBEsol": 1.14, "LDA": 1.14}, "the_film's_own_edges_eV": {"r²SCAN+rVV10": {"top": {"ionisation_energy": 6.41, "electron_affinity": 2.47}, "bottom": {"ionisation_energy": 5.21, "electron_affinity": 1.27}, "gap": 3.94}, "one-shot HSE06": {"top": {"ionisation_energy": 7.24, "electron_affinity": 2.35}, "bottom": {"ionisation_energy": 6.04, "electron_affinity": 1.16}, "gap": 4.89}}, "r²SCAN+rVV10_sites": [{"what": "Ca", "depth_under_the_top_layer_A": -0.77, "coordination": 2.8, "bond_A": 2.23, "bader_charge_e": 1.6}, {"what": "Ca", "depth_under_the_top_layer_A": 0.36, "distances_to_those_before_A": [5.24], "coordination": 7.7, "bond_A": 2.623, "bader_charge_e": 1.67}, {"what": "O vacancy", "depth_under_the_top_layer_A": 0.38, "distances_to_those_before_A": [3.95, 1.88]}]}, "in the second layer": {"search": "PET-MAD relaxed 1091 starts, of which 0 left the phase, and r²SCAN+rVV10 relaxed 5. Of PET-MAD's starts, 1 came from the forms that like dopants or hosts take. The others ended -1.01 (with the Ca out of this depth), -1.01 (with the Ca out of this depth), -0.73 (with the Ca out of this depth) and -0.68 (with the Ca out of this depth) eV from this one.", "r²SCAN+rVV10_change_in_the_bonds_far_from_them_A": 0.01, "that_change_in_each_layer_from_the_top_A": [0.58, 0.37, 0.17, 0.04, 0.01, 0.0, 0.0], "solution_energy_eV_per_Ca": {"r²SCAN+rVV10": 2.007, "r²SCAN": 1.947, "PBEsol": 1.866, "LDA": 1.993, "one-shot HSE06": 1.884, "methods_agree_on_the_sign": "yes"}, "change_from_the_undoped_film_in_the_top's_vacuum_over_the_bottom's_eV": {"r²SCAN+rVV10": 0.76, "r²SCAN": 0.77, "PBEsol": 0.74, "LDA": 0.73}, "the_film's_own_edges_eV": {"r²SCAN+rVV10": {"top": {"ionisation_energy": 7.1, "electron_affinity": 2.52}, "bottom": {"ionisation_energy": 6.35, "electron_affinity": 1.77}, "gap": 4.58}, "one-shot HSE06": {"top": {"ionisation_energy": 7.96, "electron_affinity": 2.32}, "bottom": {"ionisation_energy": 7.21, "electron_affinity": 1.57}, "gap": 5.64}}, "r²SCAN+rVV10_sites": [{"what": "Ca", "depth_under_the_top_layer_A": 0.86, "coordination": 4.7, "bond_A": 2.287, "bader_charge_e": 1.56}, {"what": "Ca", "depth_under_the_top_layer_A": 2.59, "distances_to_those_before_A": [2.99], "coordination": 5.6, "bond_A": 2.231, "bader_charge_e": 1.51}, {"what": "O vacancy", "depth_under_the_top_layer_A": -0.09, "distances_to_those_before_A": [1.79, 3.15]}]}, "in the middle": {"search": "PET-MAD relaxed 921 starts, of which 0 left the phase, and r²SCAN+rVV10 relaxed 4. Of PET-MAD's starts, 1 came from the forms that like dopants or hosts take. The others ended +0.00, +0.62 and +0.90 eV from this one.", "r²SCAN+rVV10_change_in_the_bonds_far_from_them_A": 0.06, "that_change_in_each_layer_from_the_top_A": [0.02, 0.03, 0.14, 0.34, 0.33, 0.13, 0.11], "solution_energy_eV_per_Ca": {"r²SCAN+rVV10": 2.303, "r²SCAN": 2.258, "PBEsol": 2.126, "LDA": 2.123, "one-shot HSE06": 2.136, "methods_agree_on_the_sign": "yes"}, "change_from_the_undoped_film_in_the_top's_vacuum_over_the_bottom's_eV": {"r²SCAN+rVV10": -0.42, "r²SCAN": -0.43, "PBEsol": -0.39, "LDA": -0.39}, "the_film's_own_edges_eV": {"r²SCAN+rVV10": {"top": {"ionisation_energy": 5.94, "electron_affinity": 1.43}, "bottom": {"ionisation_energy": 6.37, "electron_affinity": 1.86}, "gap": 4.51}, "one-shot HSE06": {"top": {"ionisation_energy": 6.79, "electron_affinity": 1.18}, "bottom": {"ionisation_energy": 7.23, "electron_affinity": 1.62}, "gap": 5.61}}, "r²SCAN+rVV10_sites": [{"what": "Ca", "depth_under_the_top_layer_A": 6.84, "coordination": 5.5, "bond_A": 2.239, "bader_charge_e": 1.56}, {"what": "Ca", "depth_under_the_top_layer_A": 6.85, "distances_to_those_before_A": [4.01], "coordination": 5.4, "bond_A": 2.202, "bader_charge_e": 1.55}, {"what": "O vacancy", "depth_under_the_top_layer_A": 6.22, "distances_to_those_before_A": [1.33, 3.71]}]}}, "r²SCAN+rVV10_structure_with_the_dopants_in_the_top_layer": {"cell_A": [[9.499, 0.0, 0.0], [4.75, 8.227, 0.0], [0.0, 0.0, 29.3]], "fractional_positions": {"O": "0.6048 0.2193 0.7607; 0.4030 0.7200 0.7500; 0.5660 0.9292 0.7344; 0.7467 0.3510 0.7099; 0.9662 0.9971 0.7083; 0.9693 0.4936 0.7064; 0.3323 0.2377 0.6993; 0.1949 0.5841 0.6890; 0.2730 0.9932 0.6872; 0.6420 0.6759 0.6852; 0.6676 0.0956 0.6849; 0.1729 0.3265 0.6245; 0.8316 0.4770 0.6218; 0.1638 0.8320 0.6202; 0.9945 0.1337 0.6190; 0.9985 0.6435 0.6148; 0.4822 0.1417 0.6128; 0.6595 0.3178 0.6115; 0.6689 0.8306 0.6113; 0.8457 0.9706 0.6104; 0.4856 0.6439 0.6098; 0.3463 0.4752 0.6088; 0.3570 0.9722 0.6068; 0.9912 0.3130 0.5456; 0.8371 0.6532 0.5412; 0.6831 0.4666 0.5408; 0.1743 0.4660 0.5406; 0.1754 0.9665 0.5402; 0.8371 0.1583 0.5397; 0.9916 0.8125 0.5394; 0.3312 0.6610 0.5389; 0.3337 0.1615 0.5387; 0.4889 0.3118 0.5383; 0.6807 0.9666 0.5374; 0.4909 0.8118 0.5370; 0.0137 0.1482 0.4672; 0.8224 0.4905 0.4665; 0.1661 0.2992 0.4661; 0.3198 0.9927 0.4659; 0.6687 0.2986 0.4658; 0.0143 0.6456 0.4657; 0.3196 0.4918 0.4657; 0.6704 0.7963 0.4651; 0.8216 0.9930 0.4651; 0.5159 0.6436 0.4651; 0.1678 0.7984 0.4650; 0.5153 0.1450 0.4647; 0.1541 0.9792 0.3923; 0.0005 0.3256 0.3922; 0.3479 0.1324 0.3921; 0.1547 0.4780 0.3921; 0.8483 0.6316 0.3920; 0.5003 0.8257 0.3920; 0.8485 0.1327 0.3920; 0.5006 0.3258 0.3919; 0.3483 0.6320 0.3919; 0.6552 0.4774 0.3918; 0.0000 0.8260 0.3918; 0.6550 0.9774 0.3917; 0.1787 0.8125 0.3178; 0.3346 0.9674 0.3177; 0.1788 0.3122 0.3177; 0.3347 0.4674 0.3177; 0.9899 0.1562 0.3176; 0.4898 0.1564 0.3176; 0.9898 0.6561 0.3176; 0.8350 0.4672 0.3176; 0.4899 0.6564 0.3176; 0.6788 0.8121 0.3176; 0.6788 0.3122 0.3176; 0.8346 0.9675 0.3175; 0.3217 0.6532 0.2445; 0.1757 0.9834 0.2445; 0.3217 0.1531 0.2444; 0.1756 0.4835 0.2444; 0.0061 0.7992 0.2444; 0.0060 0.2992 0.2444; 0.5059 0.7994 0.2444; 0.6756 0.4835 0.2444; 0.5059 0.2993 0.2444; 0.8217 0.6531 0.2443; 0.6755 0.9835 0.2443; 0.8218 0.1532 0.2443", "Ca": "0.4519 0.4957 0.7297; 0.8297 0.8001 0.6911", "Al": "0.5199 0.1263 0.7284; 0.7760 0.1618 0.7228; 0.4562 0.8336 0.7193; 0.8121 0.4715 0.6871; 0.1579 0.4218 0.6826; 0.0940 0.9950 0.6652; 0.3197 0.1185 0.6484; 0.1811 0.6417 0.6319; 0.6643 0.1406 0.6274; 0.6421 0.6705 0.6251; 0.8390 0.3059 0.5875; 0.3311 0.8182 0.5811; 0.3329 0.3178 0.5806; 0.8406 0.8100 0.5804; 0.0016 0.4799 0.5763; 0.5031 0.4780 0.5728; 0.9963 0.9847 0.5727; 0.5041 0.9772 0.5682; 0.1650 0.1473 0.5127; 0.1679 0.6440 0.5107; 0.6705 0.6428 0.5102; 0.6689 0.1471 0.5097; 0.8325 0.3135 0.4963; 0.3350 0.8101 0.4934; 0.3353 0.3099 0.4932; 0.8348 0.8134 0.4929; 0.0017 0.9806 0.4376; 0.0008 0.4785 0.4376; 0.5012 0.4777 0.4373; 0.5010 0.9778 0.4373; 0.1678 0.1461 0.4212; 0.1672 0.6463 0.4201; 0.6678 0.6445 0.4201; 0.6682 0.1448 0.4198; 0.3338 0.8125 0.3630; 0.3343 0.3119 0.3629; 0.8350 0.3119 0.3629; 0.8346 0.8115 0.3627; 0.0014 0.4783 0.3478; 0.0008 0.9788 0.3478; 0.5011 0.9787 0.3477; 0.5013 0.4788 0.3477; 0.1678 0.6453 0.2833; 0.1678 0.1453 0.2833; 0.6678 0.6453 0.2833; 0.6677 0.1453 0.2832; 0.3345 0.8120 0.2744; 0.3344 0.3120 0.2743; 0.8344 0.3119 0.2743; 0.8343 0.8120 0.2742; 0.0012 0.9786 0.2395; 0.0011 0.4786 0.2395; 0.5011 0.4787 0.2395; 0.5010 0.9787 0.2394"}}, "notes_on_the_results": {"doubts": ["Another start with the dopants in the second layer ended 1.01 eV a cell lower in r²SCAN+rVV10, but isn't counted, since the Ca moved well over a layer from that depth.", "With the host's own atoms put back, the film with the dopants in the middle relaxes in PET-MAD to 1.96 eV over the undoped film, so its values probably include a lasting rearrangement of the host.", "With the dopants in the second layer, the O vacancy has ended at or partly at the top face, so the values there include its own segregation."]}, "run_times": ["a crystal's r²SCAN+rVV10 relaxation in VASP, with steps from PET-MAD, 2 runs (2 to 10 atoms): 123 to 409 s each on 8 vCPUs (AMD EPYC).", "a search of the faces with the learned potential PET-MAD, 4 runs (35 to 140 atoms): 100 to 651 s each on 16 vCPUs (AMD EPYC, Intel Xeon).", "a film's r²SCAN+rVV10 relaxation in VASP, with steps from PET-MAD (35 atoms): 553 s on 16 vCPUs (Intel Xeon).", "a film's r²SCAN+rVV10 relaxation in VASP, with steps from PET-MAD, 14 runs (139 to 140 atoms): 912 to 3,554 s each on 32 vCPUs (AMD EPYC, Intel Xeon).", "a search of the dopants' sites with the learned potential PET-MAD, 12 runs (139 atoms): 324 to 1,978 s each on 32 vCPUs (AMD EPYC, Intel Xeon).", "a search of the dopants' sites with the learned potential PET-MAD, 3 runs (139 atoms): 34 to 49 s each on 8 vCPUs (AMD EPYC).", "a film's single points in VASP, in r²SCAN+rVV10, r²SCAN, PBEsol and the LDA, with Bader's charges by critic2, 4 runs (139 to 140 atoms): 1,893 to 4,746 s each on 32 vCPUs (AMD EPYC, Intel Xeon).", "a film's one-shot HSE06 single point in VASP, after one in r²SCAN+rVV10, 4 runs (139 to 140 atoms): 2,327 to 2,802 s each on 32 vCPUs (AMD EPYC).", "a crystal's single points in VASP, in r²SCAN+rVV10, r²SCAN, PBEsol and the LDA, with Bader's charges by critic2 (40 atoms): 531 s on 16 vCPUs (AMD EPYC).", "a crystal's one-shot HSE06 single point in VASP, after one in r²SCAN+rVV10 (40 atoms): 470 s on 32 vCPUs (AMD EPYC).", "a crystal's single points in VASP, in r²SCAN+rVV10, r²SCAN, PBEsol and the LDA, with Bader's charges by critic2, 2 runs (2 to 10 atoms): 78 to 185 s each on 8 vCPUs (AMD EPYC).", "a crystal's one-shot HSE06 single point in VASP, after one in r²SCAN+rVV10, 2 runs (2 to 10 atoms): 48 to 212 s each on 8 vCPUs (AMD EPYC)."]}